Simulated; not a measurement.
{"formula": "Mg3Pt", "space_group": "P6_3/mmc", "property": "orbital make-up of the electronic states", "method": {"name": "r²SCAN, with Löwdin's projections of the states", "program": "our DFT code", "known_error": "In our tests on 61 crystals, our DFT code and VASP agreed within 0.05 eV on a centre and 1 point on a share nine times in ten, but another choice of orbitals often changes a share by 10 to 60% of itself, and typically moves a centre by 0.1 eV, or by 0.3 for an early metal's d and 0.7 for a metal's p."}, "notes": ["Our DFT code projects the states on free atoms' orbitals, made orthogonal by Löwdin's method, and our own script averages over energy, so counts and shares are approximate.", "A shell's centre is the mean energy of the middle 80% of its filled states, over all its element's atoms, and its marks are the means around their 10% and 90% points. Its count includes its share of the bonds, so a formally empty shell has one too.", "Energies are from the Fermi level, and states are counted down to −12 eV. A shell may have gaps between its marks, so its centre is a mean and needn't be a level. Weight in a distant band can pull a mark far out, and the centre too.", "Densities of states are of both spins, and are converged to about 5%, except beside narrow peaks and in dips. Those at the Fermi level are averaged over about 0.1 eV, so beside a steep edge they take in its tail.", "These states are calculated without spin–orbit coupling, which would split Pt 5d.", "The remaining notes are on the crystal's structure and ground state.", "A real form can lie above another if it is made at high pressure or temperature. DFT can also misrank two forms, as r²SCAN puts rutile above anatase, and hcp Co above bcc."], "caution": "Some of these results are doubtful; see the notes after them.", "structure": {"cell": {"a": 4.597, "c": 8.273}, "sites": [["Mg", "2b", 0, 0, 0.25], ["Mg", "4f", "1/3", "2/3", 0.5771], ["Pt", "2c", "1/3", "2/3", 0.25]], "relaxed_in": "r²SCAN", "starting_structure": "a calculated one from the Materials Project"}, "values": {"filled_shells": {"Pt 5d": {"electrons_per_atom": 9.5, "centre_eV": -3.42, "lower_mark_eV": -4.1, "upper_mark_eV": -2.6}}, "states_at_the_fermi_level_per_eV_per_atom": 0.48, "mean_states_per_eV_per_atom_in_ranges_from_the_fermi_level": {"−1.5 to 0 eV": 0.34, "−0.3 to 0 eV": 0.44, "0 to 0.3 eV": 0.46, "0 to 1.5 eV": 0.29}, "shares_at_the_fermi_level_percent": {"Pt 5d": 9, "the rest": 91}, "states_at_the_fermi_level_per_eV_per_atom_of_its_element": {"Pt 5d": 0.16}}, "ground_state": {"method": "r²SCAN", "program": "our DFT code", "energy_above_hull_meV_per_atom": 17, "magnetic_order": "none"}, "notes_on_the_results": {"notes": ["Within 1.5 eV of the Fermi level the density of states, per eV and atom and averaged over about 0.1 eV, is highest (0.49) at +0.10 eV. It stays above half of that from −1.78 to +0.93 eV. Within 1.5 eV of the Fermi level it is lowest (0.16) at the upper end of that range.", "The rest of the states lies in shells that aren't named, such as most elements' outer s, or in no orbital, as between the atoms. At the Fermi level it is so large that the named shells are a poor description. Most metals' empty p shells aren't projected on, so their neighbours' counts and shares take in part of that weight.", "The remaining notes are on the crystal's structure and ground state.", "The crystal lies 17 meV per atom above another structure of this formula, one from the Materials Project in space group P6_3cm."]}, "run_times": {"this_property": ["Our DFT code, r²SCAN single point with density of states (8 atoms, 405 k-points, 2,312-point k-mesh for the density of states): 43 s on 4 vCPUs (AMD EPYC)."]}}